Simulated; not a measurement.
{"formula": "C6H4N2S2", "space_group": "P2_1/c", "property": "relaxed structure and formation energy", "method": {"name": "r²SCAN+rVV10", "program": "dft", "known_error": "On molecular and organic crystals with hydrogen in our tests, none with a Hubbard U, it put 14 formation energies 0.1 eV per atom below their measured enthalpies, and made volumes 5% too small, on average. Its competing phases and elements may have used any of our builds. Put on one zero, their energies agreed within 0.13 meV per atom in nine of ten, but about one magnetic run in fifty ended in another state."}, "notes": ["The hull is built from a list of measured and predicted phases of these elements, in the same method. Most of those were relaxed by a learned potential and then loosely by DFT, which in a few left the potential's cell as it was.", "The formation energy leaves out zero-point energy, which matters with so much hydrogen.", "The cohesive energy is relative to free atoms, and not to free molecules.", "An organic compound can lie far above the hull and still keep, since its bonds change only over high barriers.", "A label such as C1 counts that element's sites, in the structure's order.", "The formation energy is relative to graphite, H₂ molecules, N₂ molecules and orthorhombic S₈.", "In a crystal of molecules, the gap in r²SCAN+rVV10 was typically 35 to 45% narrower than by G₀W₀ in our tests."], "structure": {"cell": {"a": 8.627, "b": 3.748, "c": 12.848, "beta": 126.96}, "sites": [["C", "4e", 0.0769, 0.0669, 0.4988], ["C", "4e", 0.0824, 0.105, 0.3945], ["C", "4e", 0.3751, 0.1936, 0.0463], ["H", "4e", 0.037, 0.5364, 0.2049], ["H", "4e", 0.481, 0.5856, 0.4079], ["N", "4e", 0.2504, 0.2388, 0.4221], ["S", "4e", 0.2942, 0.2137, 0.6375]], "relaxed_in": "r²SCAN+rVV10", "before_relaxation": {"source": "a measured one from the Crystallography Open Database", "space_group": "P2_1/c", "cell": {"a": 8.67, "b": 3.902, "c": 12.955, "beta": 126.47}, "sites": [["C", "4e", 0.0763, 0.0632, 0.4978], ["C", "4e", 0.0817, 0.1059, 0.3969], ["C", "4e", 0.3721, 0.2079, 0.045], ["H", "4e", 0.02, 0.551, 0.187], ["H", "4e", 0.495, 0.612, 0.414], ["N", "4e", 0.2489, 0.2378, 0.4227], ["S", "4e", 0.2921, 0.1964, 0.635]]}}, "values": {"formation_energy_eV_per_atom": 0.107, "energy_above_hull_meV_per_atom": 270, "cohesive_energy_eV_per_atom": 4.99, "band_gap_eV": 2.69, "gap_is_direct": false, "least_direct_gap_eV": 2.71, "density_g_per_cm3": 1.68, "volume_Å3_per_atom": 11.86, "magnetic_order": "none", "dimensions_of_bonding": 0, "is_polar": false, "nearest_neighbours_Å": {"C–H": 1.08, "C–N": 1.31, "C–C": 1.38, "C–S": 1.72}, "neighbours": {"C1": "2 C at 1.38 and 1.44 Å (129° apart) and 1 S at 1.73 Å", "C2": "1 H at 1.08 Å, 1 N at 1.36 Å and 1 C at 1.38 Å (N–C–C 116°)", "C3": "1 H at 1.08 Å, 1 N at 1.31 Å and 1 S at 1.72 Å (N–C–S 115°)", "H1 and H2": "1 C at 1.08 Å", "N": "2 C at 1.31 and 1.36 Å (111° apart)", "S": "2 C at 1.72 and 1.73 Å (90° apart)"}, "lowest_mixture_of_other_formulas": [{"formula": "(NH4)2S5", "space_group": "P2_1/c", "share_of_atoms": 0.429, "formation_energy_eV_per_atom": -0.3, "structure_is_from": "the Materials Project"}, {"formula": "C", "share_of_atoms": 0.4}, {"formula": "C3H6N6", "space_group": "P2_1/c", "share_of_atoms": 0.143, "formation_energy_eV_per_atom": -0.23}, {"formula": "N2", "space_group": "P4_2/mnm", "share_of_atoms": 0.029, "formation_energy_eV_per_atom": -0.047, "structure_is_from": "the Materials Project"}], "energy_above_that_mixture_meV_per_atom": 270}, "measured": ["Measured at 293 K: a = 8.670 Å, b = 3.902 Å, c = 12.955 Å and β = 126.47° (Benali-Cherif et al., Acta Crystallographica C, 1995; COD 2010399). The relaxed volume is 5.8% smaller. In the measured cell, the relaxed fractional coordinates put every atom but H within 0.08 Å of its measured place, and every H within 0.20 Å. A measured place of H is often rough, above all where it was found with X-rays, which hardly see H and put it too near the atom that it is bonded to.", "Measured: volume 12.59 Å³/atom (293 K, diffraction)."], "notes_on_the_results": {"notes": ["DFT reaches this structure both by itself and after a learned potential has taken the relaxation's first steps. No distortion of lower symmetry was looked for, except any that an order of spins or orbitals brings, so the crystal may be unstable against one.", "Its volume ends 6% smaller than in the measured structure from which it began. The calculation leaves out thermal and zero-point expansion.", "The strongest bonds, judged by their lengths, form separate C₆H₄N₂S₂ groups, and the shortest contact between those is H–H at 2.28 Å. Between atoms other than H it is C–C at 3.35 Å.", "Another structure of this formula, in space group P2_12_12_1, made of separate C₆H₄N₂S₂ molecules whose atoms are bonded differently, lies 4 meV per atom below the crystal, which counts as a tie, and has nearly the same volume.", "The relaxed crystal is itself among the listed phases, and the Materials Project or the COD lists a sample in its space group.", "No moments survive from a start with parallel spins.", "The band gap is indirect, from a point near k = (0.5, 0.31, −0.04) to the zone-boundary point k = (0.5, 0.5, −0.5). The least direct gap lies at the zone-boundary point k = (0.5, 0.5, −0.5). Here k is in the reciprocal axes of the conventional cell."]}, "run_times": {"relaxation_and_ground_state": ["The learned potential PET-MAD, first guess at the structure, which DFT may not use (28 atoms): 15 s on 4 vCPUs (Intel Xeon).", "r²SCAN+rVV10 single point, 2 runs (28 atoms, 30 k-points, spin-polarised): 6 to 7 s each on 16 vCPUs (AMD EPYC).", "r²SCAN+rVV10 relaxation, 5 runs (28 atoms): from 6 s (30 k-points, 2 steps) to 16 s (30 k-points, 15 steps) on 16 vCPUs (AMD EPYC), summing to 51 s.", "r²SCAN+rVV10 single point with band energies, 3 runs (28 atoms, 30 k-points): from 6 s (bands at 39 k-points) to 11 s (bands at 70 k-points) on 16 vCPUs (AMD EPYC), summing to 24 s.", "Together these used 24 vCPU-minutes."]}}